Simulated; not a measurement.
{"formula": "Ca2Ga2O2Se3", "space_group": "P-3m1", "property": "spin–orbit splittings at the band edges", "method": {"name": "r²SCAN with spin–orbit coupling", "program": "dft", "known_error": "In our tests on 11 semiconductors with no atom heavier than tellurium, r²SCAN's split-off energies were typically 5% under the measured ones (in Carrier and Wei, arXiv:cond-mat/0403409), while its gaps are usually too narrow, and its spin splittings have had only one test against measurement (Sakano et al., arXiv:1205.3005)."}, "notes": ["The bands, and so the gap, were made self-consistent with spin–orbit coupling, with no atom moved.", "The crystal has an inversion, which with time reversal keeps every level twofold, so no band's spins are split."], "caution": "Some of these results are doubtful; see the notes after them.", "structure": {"cell": {"a": 3.812, "c": 14.807}, "sites": [["Ca", "2d", "1/3", "2/3", 0.1233], ["Ga", "2d", "1/3", "2/3", 0.6859], ["O", "2d", "1/3", "2/3", 0.8057], ["Se", "1a", 0, 0, 0], ["Se", "2d", "1/3", "2/3", 0.3881]], "relaxed_in": "r²SCAN+rVV10", "starting_structure": "a calculated one, made by putting other elements into a structure from the Materials Project or the Crystallography Open Database and relaxing it with the learned potential PET-OMat"}, "values": {"r²SCAN_gap_without_the_coupling_eV": 0.28, "r²SCAN_gap_with_the_coupling_eV": 0.16, "valence_top_at": "Γ", "conduction_bottom_at": "Γ", "valence_spin_splitting_meV": 0, "valence_spin_splitting_coefficient_α_eV_Å": 0, "conduction_spin_splitting_meV": 0, "conduction_spin_splitting_coefficient_α_eV_Å": 0}, "ground_state": {"method": "r²SCAN+rVV10", "program": "dft", "energy_above_hull_meV_per_atom": 70, "magnetic_order": "none"}, "notes_on_the_results": {"notes": ["In so narrow a gap the coupling may have inverted the bands, which this calculation doesn't check.", "Without the coupling, neither edge is a threefold level that lies clear of the other bands, so no split-off energy is given.", "The remaining notes are on the crystal's structure and ground state.", "In r²SCAN+rVV10, a gap as narrow as this crystal's is often half the real one, or less."]}, "run_times": {"this_property": ["r²SCAN single point, 2 runs (9 atoms): 6 s (72 k-points) and 10 s (225 k-points) on 4 vCPUs (AMD EPYC).", "r²SCAN single point with band energies, 2 runs (9 atoms, 144 k-points): 5 s (bands at 4 k-points) and 14 s (bands at 95 k-points) on 4 vCPUs (AMD EPYC).", "r²SCAN+SOC single point with band energies (9 atoms, 98 k-points, with a search for the band edges over many further k-points): 11 s on 16 vCPUs (AMD EPYC).", "Together these used 5.3 vCPU-minutes."]}}